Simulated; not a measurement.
{"formula": "La4CuGa12", "space_group": "Im-3m", "property": "relaxed structure and formation energy", "method": {"name": "r²SCAN", "program": "dft", "known_error": "On alloys and other crystals with few anions or none in our tests, it missed measured formation enthalpies by 0.05 eV per atom and volumes by 1.5% on average. Its competing phases and elements may have used any of our builds. Put on one zero, their energies agreed within 0.13 meV per atom in nine of ten, but about one magnetic run in fifty ended in another state."}, "notes": ["A learned potential took the relaxation's first steps, and DFT finished it. No distortion of lower symmetry was looked for, except any that an order of spins or orbitals brings, so the crystal may be unstable against one.", "The hull is built from a list of measured and predicted phases of these elements, in the same method. Most of those were relaxed by a learned potential and then loosely by DFT, which in a few left the potential's cell as it was.", "In our tests the cohesive energies of 22 transition metals missed by 0.4 eV per atom on average, and a compound carries its elements' errors in proportion.", "The states at the Fermi level are averaged over about 0.1 eV.", "A label such as Ga1 counts that element's sites, in the structure's order.", "The formation energy is relative to double hcp La, fcc Cu and α-Ga.", "Our list of phases has no other structure of this formula, so none was compared."], "values": {"formation_energy_eV_per_atom": -0.533, "energy_above_hull_meV_per_atom": 127, "cohesive_energy_eV_per_atom": 3.69, "band_gap_eV": 0.0, "states_at_fermi_level_per_eV_per_atom": 0.35, "unenhanced_sommerfeld_coefficient_mJ_per_K2_per_mol_of_atoms": 0.84, "density_g_per_cm3": 6.84, "volume_Å3_per_atom": 20.78, "magnetic_order": "none", "dimensions_of_bonding": 3, "is_polar": false, "nearest_neighbours_Å": {"Cu–Ga": 2.7, "Ga–Ga": 2.83, "La–Ga": 3.15}, "neighbours": {"La": "12 Ga (6 at 3.15 and 6 at 3.18 Å) [distorted cuboctahedron]", "Cu": "6 Ga at 2.70 Å [octahedron]", "Ga1": "8 Ga (4 at 2.83 and 4 at 3.15 Å) and 4 La at 3.15 Å [cuboctahedron]", "Ga2": "1 Cu at 2.70 Å, 4 Ga at 2.83 Å and 4 La at 3.18 Å"}, "shortest_distances_of_other_pairs_Å": {"La–Cu": 3.86}, "lowest_mixture_of_other_formulas": [{"formula": "La3Ga8", "space_group": "Immm", "share_of_atoms": 0.485, "formation_energy_eV_per_atom": -0.727, "structure_is_from": "Alexandria"}, {"formula": "La2CuGa7", "space_group": "P4mm", "share_of_atoms": 0.441, "formation_energy_eV_per_atom": -0.595, "structure_is_by_analogy": true}, {"formula": "LaCuGa3", "space_group": "I4mm", "share_of_atoms": 0.073, "formation_energy_eV_per_atom": -0.608}], "energy_above_that_mixture_meV_per_atom": 127}, "structure": {"cell": {"a": 8.907}, "sites": [["La", "8c", 0.25, 0.25, 0.25], ["Cu", "2a", 0, 0, 0], ["Ga", "12d", 0.25, 0, 0.5], ["Ga", "12e", 0.3033, 0, 0]], "relaxed_in": "r²SCAN", "before_relaxation": {"source": "a guess, made by putting other elements into a known structure and scaling its cell", "space_group": "Im-3m", "cell": {"a": 8.929}, "sites": [["La", "8c", 0.25, 0.25, 0.25], ["Cu", "2a", 0, 0, 0], ["Ga", "12d", 0.25, 0, 0.5], ["Ga", "12e", 0.2923, 0, 0]]}}, "notes_on_the_results": {"notes": ["No lower state came from starting with parallel or opposed spins."]}, "run_times": {"relaxation_and_ground_state": ["The learned potential PET-MAD, first guess at the structure, which DFT may not use (17 atoms): 18 s on 4 vCPUs (Intel Xeon).", "r²SCAN single point, 6 runs (17 atoms): from 12 s (5×5×5 k-mesh, light settings) to 25 s (7×7×7 k-mesh) on 4 vCPUs (Intel Xeon), summing to 1.9 min.", "r²SCAN single point, 3 runs (spin-polarised, light settings): from 17 s (17 atoms, 5×5×5 k-mesh) to 24 s (34 atoms, 54 k-points) on 16 vCPUs, summing to 61 s.", "r²SCAN relaxation (17 atoms, 5×5×5 k-mesh, 4 steps): 11 s on 16 vCPUs (Intel Xeon).", "r²SCAN single point with band energies (17 atoms, 5×5×5 k-mesh, bands at 47 k-points): 9 s on 16 vCPUs (AMD EPYC).", "Together these used 31 vCPU-minutes."]}}